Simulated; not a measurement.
{"formula": "Sc7SbS5", "space_group": "Cmcm", "property": "Bader charges", "method": {"name": "r²SCAN, with Bader's analysis of the density", "program": "our DFT code", "known_error": "In our tests on over 100 crystals, our DFT code's and VASP's mean charges of an element differed by 0.01 e in the median, and by about 0.3 e at most, in perchlorates, where our DFT code's match a calculation with all the electrons."}, "notes": ["Sites are numbered by element in the order of the structure's list, and are given only where an element's atoms differ by 0.05 e or more.", "A Bader charge is not an oxidation state: in a salt it's usually smaller, and in an alloy it also counts how the atoms share the space.", "Our own script averages the atoms' charges, and gives any maximum of the density on a bond between two like atoms of a non-metal or metalloid to those atoms.", "Electrons between the atoms, as in an electride, count as an atom's unless the density has a maximum there.", "The values leave out spin–orbit coupling."], "structure": {"cell": {"a": 3.745, "b": 12.142, "c": 21.814}, "sites": [["Sc", "4c", 0, 0.4832, 0.25], ["Sc", "8f", 0, 0.0955, 0.6143], ["Sc", "8f", 0, 0.1755, 0.1735], ["Sc", "8f", 0, 0.3602, 0.5364], ["Sb", "4c", 0, 0.803, 0.25], ["S", "4a", 0, 0, 0], ["S", "8f", 0, 0.2747, 0.0716], ["S", "8f", 0, 0.4555, 0.6403]], "relaxed_in": "r²SCAN", "starting_structure": "a calculated one from the Alexandria database"}, "values": {"mean_charges_e": {"Sc": 1.48, "Sb": -2.05, "S": -1.66}, "charges_of_unlike_sites_e": {"Sc1": 1.35, "Sc2": 1.57, "Sc3": 1.27, "Sc4": 1.65, "S1": -1.52, "S2": -1.68, "S3": -1.71}, "mean_basin_volumes_Å3": {"Sc": 12.2, "Sb": 38.3, "S": 24.9}}, "ground_state": {"method": "r²SCAN", "program": "our DFT code", "energy_above_hull_meV_per_atom": 17, "magnetic_order": "none"}, "run_times": {"this_property": ["Our DFT code, r²SCAN single point with Bader charges (26 atoms, 216 k-points): 32 s on 16 vCPUs (AMD EPYC)."]}}